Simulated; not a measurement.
{"formula": "Sr2WMoO6", "space_group": "P2_1/c", "property": "dielectric response", "method": {"name": "r²SCAN+U (U = 3 eV on W and 2.7 eV on Mo) finite displacements for the vibrations and the Born charges, by forces and Berry phases, and HSE06 perturbation theory for the electronic permittivity, at 0 K, in its magnetic order", "program": "dft", "known_error": "In our tests of this method on magnetic insulators in which HSE06 gave a value, most of them with a U, the electronic permittivity was typically 5% from the measured one (12 crystals, whose mean errors reached 10%), and the static one typically 7% (15, many measured at room temperature, whose mean errors reached 21%), but no tested crystal had a moment on a 4d or 5d metal."}, "notes": ["Perturbation theory here doesn't take r²SCAN with spin, so the electronic permittivity is HSE06's, on the same structure.", "The indices and the reflectance, at normal incidence, hold well below the gap and above the vibrations, and the polarisability is by Clausius and Mossotti's relation. A single permittivity is a mean over directions, and the single index and the reflectance follow from the mean electronic permittivity. The principal indices are listed lowest first, and the birefringence is their spread.", "Tensors have x along a and y in the plane of a and b, and a Born tensor is that of the atom at its site's listed position, with a row for each direction of the field. An element's sites are numbered in the structure's order.", "The listed frequencies are harmonic, at Γ and transverse, with each degenerate set given once. Stability away from Γ wasn't calculated.", "The values leave out spin–orbit coupling.", "The remaining notes are on the crystal's structure and ground state.", "The gap in r²SCAN+U may be too narrow, but a U on Mo or W can also open a gap in a crystal that is really a metal.", "The magnetic orders were compared without spin–orbit coupling, which is strong on W, and can change which is lowest.", "r²SCAN+U can choose the wrong magnetic order, or give one to a crystal that really has none."], "caution": "Some of these results are doubtful; see the notes after them.", "structure": {"cell": {"a": 5.724, "b": 5.74, "c": 9.771, "beta": 126}, "sites": [["Sr", "4e", 0.2574, 0.0242, 0.7499], ["W", "2a", 0, 0, 0], ["Mo", "2d", 0.5, 0, 0.5], ["O", "4e", 0.1783, 0.0083, 0.2381], ["O", "4e", 0.2489, 0.7277, 0.0332], ["O", "4e", 0.3041, 0.216, 0.0318]], "relaxed_in": "r²SCAN+U (U = 3 eV on W and 2.7 eV on Mo)", "starting_structure": "a calculated one from the Alexandria database"}, "values": {"static_permittivity": 19.3, "electronic_permittivity": 6.46, "ionic_permittivity": 12.8, "refractive_index": 2.54, "principal_refractive_indices": [2.485, 2.492, 2.646], "birefringence": 0.161, "reflectance_below_the_gap": 0.19, "electronic_polarisability_Å3_per_formula_unit": 20.0, "static_permittivity_tensor": [[17.4, 0, -0.3], [0, 19.2, 0], [-0.3, 0, 21.2]], "electronic_permittivity_tensor": [[6.21, 0, 0], [0, 6.18, 0], [0, 0, 7.0]], "born_charges_e": [{"site": "Sr", "mean": 2.6, "tensor": [[2.6, -0.12, 0.04], [-0.13, 2.56, 0], [-0.03, -0.04, 2.64]]}, {"site": "W", "mean": 7.09, "tensor": [[6.57, -0.3, 0.4], [0.29, 6.5, 0.01], [-0.93, 0.18, 8.18]]}, {"site": "Mo", "mean": 3.61, "tensor": [[3.91, -0.14, -0.19], [0.13, 3.9, 0.02], [-0.27, 0.02, 3.02]]}, {"site": "O1", "mean": -2.71, "tensor": [[-1.68, 0, 0.13], [-0.05, -1.51, -0.05], [0.64, -0.13, -4.94]]}, {"site": "O2", "mean": -2.62, "tensor": [[-2.97, 1.61, -0.16], [1.54, -3.25, 0.25], [0.02, 0.12, -1.65]]}, {"site": "O3", "mean": -2.61, "tensor": [[-3.19, -1.54, -0.12], [-1.6, -3.0, -0.12], [-0.04, -0.04, -1.65]]}], "infrared_active_frequencies_cm-1": [84, 100, 108, 123, 129, 131, 139, 142, 151, 224, 225, 249, 259, 259, 268, 271, 282, 291, 297, 321, 326, 333, 339, 348, 368, 374, 440, 541, 547, 551, 557, 598, 604], "permittivity_that_each_adds": [0.0, 0.07, 0.18, 0.38, 0.47, 1.39, 0.05, 0.99, 0.86, 0.01, 0.01, 0.05, 0.12, 0.12, 0.1, 0.41, 0.04, 0.16, 1.0, 1.07, 0.57, 0.47, 0.23, 1.27, 0.02, 0.04, 0.02, 0.01, 0.59, 0.39, 0.84, 0.0, 0.9], "other_optical_frequencies_cm-1": [84, 103, 113, 118, 124, 135, 142, 163, 164, 211, 229, 273, 298, 313, 353, 364, 379, 397, 664, 665, 671, 752, 811, 813], "highest_polar_longitudinal_frequency_cm-1": 739}, "ground_state": {"method": "r²SCAN+U", "program": "dft", "energy_above_hull_meV_per_atom": 0, "magnetic_order": "antiferromagnetic"}, "notes_on_the_results": {"notes": ["Of the 12.8 that the ions add to the mean permittivity, 1.39 comes from the vibration at 131 cm⁻¹ (kinetic energy 64% Sr and 20% W), 1.27 from that at 348 cm⁻¹ (82% O and 10% Mo) and 1.07 from that at 321 cm⁻¹ (78% O and 13% Mo). The lowest vibration that adds 0.1 or more is at 108 cm⁻¹ (72% Sr and 25% W), and adds 0.18. The polar vibrations' mean frequency, weighted by what each adds and taken over inverse squares, is 204 cm⁻¹.", "The lowest optical vibration's kinetic energy is 70% Sr and 30% O, and the highest one's 100% O.", "Where the gap without exact exchange is narrow or closed, as it is here, HSE06's electronic permittivity can be far off.", "The structure's symmetry forbids piezoelectricity.", "For comparison, the crystal was relaxed again and calculated wholly in PBEsol, with a U of 4.38 eV on Mo and 6.2 eV on W. Its volume there is 1.1% smaller. Its gap on the k-mesh is then 1.71 eV. That gives a mean electronic permittivity of 5.66 and a static one of 18.2, with the lowest vibration at 83 cm⁻¹. That relaxation, and any run in PBEsol with phonons or Berry phases, count in this record's times, but not in its values.", "The remaining notes are on the crystal's structure and ground state.", "The lowest calculated mixture of competing phases rests on the fitted energy of Mo, with which that metal's compounds are usually off by 0.1 eV for each of its atoms, and seldom by over 0.3. Alloys and other metal-rich compounds of Mo are left out in r²SCAN+U, and one of them might lower the mixture."]}, "run_times": {"this_property": ["r²SCAN+U finite-difference Γ-point phonons with their ground state (20 atoms, 96 k-points, spin-polarised): 36 min on 16 vCPUs (Intel Xeon).", "r²SCAN+U single point with Berry-phase polarisation, 31 runs (20 atoms, 245 k-points, spin-polarised): 42 s to 3.0 min each on 16 vCPUs, summing to 63 min.", "HSE06 single point (20 atoms, 36 k-points, spin-polarised): 9.8 min on 16 vCPUs (Intel Xeon).", "HSE06 DFPT permittivity and Born charges with their ground state (20 atoms, 36 k-points, further k-points of its own for the field's response, spin-polarised): 24 min on 32 vCPUs (Intel Xeon).", "PBEsol+U single point, 4 runs (20 atoms, spin-polarised): from 17 s (24 k-points, light settings) to 41 s (36 k-points) on 4 vCPUs (Intel Xeon), summing to 1.9 min.", "PBEsol+U single point (20 atoms, 150 k-points, spin-polarised): 16 s on 16 vCPUs (AMD EPYC).", "PBEsol+U search for the lowest filling of the orbitals, 2 runs (20 atoms, 12 k-points, spin-polarised, light settings): 18 to 83 s each on 4 vCPUs (Intel Xeon).", "PBEsol+U relaxation (20 atoms, 36 k-points, spin-polarised, 7 steps): 15 s on 16 vCPUs (AMD EPYC).", "PBEsol+U single point with band energies, 2 runs (20 atoms, 150 k-points, spin-polarised): 25 s (bands at 147 k-points) and 43 s (bands at 89 k-points) on 16 vCPUs.", "PBEsol+U DFPT Γ-point phonons, permittivity and Born charges with their ground state (20 atoms, 75 k-points, further k-points of its own for the field's response, spin-polarised): 5.1 min on 16 vCPUs (Intel Xeon).", "Together these used 44 vCPU-hours."]}}